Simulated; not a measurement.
{"material": "amorphous Hf₅₁Ta₂₆Al₁₅Zr₈ oxide", "family": "optical oxide films and glasses", "design": {"base": "Hf", "second": "Al", "second_percent": 15, "third": "Zr", "third_percent": 8, "fourth": "Ta", "fourth_percent": 26}, "nominal_atomic_percent": {"Al": 4.91, "Hf": 16.69, "O": 67.27, "Ta": 8.51, "Zr": 2.62}, "method": "One cell of this glass, which learned potentials quenched from the melt and DFT then relaxed. One cell's values scatter about the glass's. Springs kept the hot anions from pairing. So fast a quench leaves more disorder than a real glass has, and the composition may really crystallise or unmix. VASP then calculated the cells in r²SCAN+rVV10 at one k-point, without spin. A cell counts as relaxed if no force is over 0.15 eV/Å. A learned potential proposes how the ions follow a strain or a field, and directions in which it slides are pinned. That can leave one cell's modulus a fifth too high. The moduli are Voigt's averages, an upper bound. Neighbours are counted within 1.32 times the cation's usual distance to its three nearest anions, and their means are over the cations. The mean bond length averages each kind of bond's median. The formation energy is from the elements' crystals and molecules, whose runs had their own cutoff and k-meshes, with no correction. The electrons' responses are plain r²SCAN's. The spectrum is of independent electrons on a finer mesh, with the empty bands raised by HSE06's shift. Tauc's line is fitted where α is 30,000 to 200,000 per cm, and no gap is given where it ends well below the cells' lowest transitions. The index is at 633 nm, from ε∞ in a finite field, with that spectrum's dispersion.", "check_against_measurements": {"summary": "Against measurements on dense films and bulk glasses of oxides and oxynitrides, this method's mean error, and its root-mean-square error in a change, were: density 1% low and 5% (45 cases); Young's modulus 18% low and 21% (29 cases); index 1% high and 3% (34 cases); dielectric constant κ 3% low and 37% (76 cases); Tauc gap 13% low and 23% (31 cases, and 1 with no value). Over amorphous materials of all sorts, they were 1% high and 2% for 50 bond lengths, and 1% high and 13% for 53 coordination numbers. No formation energy or thermal conductivity was compared.", "properties": {"density": {"bar": "met", "least_change_taken_as_resolved": "12%"}, "Young's modulus": {"bar": "missed, with an error in a change of 21% (23% among films), against a bar of 11% and 64% for predicting no change", "least_change_taken_as_resolved": "26%"}, "refractive index": {"bar": "missed, with an error in a change of 4.1% among films, against a bar of 3.5% and 19% for predicting no change", "least_change_taken_as_resolved": "7%"}, "dielectric constant κ": {"bar": "missed, with an error in a change of 37% (45% among films), against a bar of 15% and 90% for predicting no change", "least_change_taken_as_resolved": "57%"}, "Tauc gap": {"bar": "missed, with an error in a change of 23%, against a bar of 9% and 39% for predicting no change", "least_change_taken_as_resolved": "26%"}, "mean bond length": {"bar": "missed, with an error in a change of 2.7% among films, against a bar of 2% and 22% for predicting no change", "least_change_taken_as_resolved": "4%"}, "mean coordination number": {"bar": "missed, with an error in a change of 13% (15% among films), against a bar of 10% and 69% for predicting no change", "least_change_taken_as_resolved": "17%"}}}, "atoms_in_the_cell": {"Al": 5, "Hf": 17, "O": 68, "Ta": 9, "Zr": 2}, "density_g_per_cm3": 7.892, "youngs_modulus_gpa": 111.838, "mean_coordination": 5.97, "mean_bond_length_angstrom": 2.041, "formation_energy_ev_per_atom": -3.433, "static_dielectric_constant": 17.16, "refractive_index": 2.05, "tauc_gap_ev": 4.908, "bulk_modulus_gpa": 97.809, "shear_modulus_gpa": 42.705, "electronic_dielectric_constant": 4.068, "hse06_gap_between_levels_at_gamma_ev": 4.862, "failures": [], "structure_from_the_learned_potential": {"cubic_cell_side_angstrom": 10.877, "positions_angstrom": {"Al": [[10.102, 8.45, 5.706], [0.712, 5.47, 1.365], [9.101, 5.32, 2.036], [10.001, 4.327, 10.002], [9.994, 7.045, 8.48]], "Hf": [[5.741, 2.394, 6.515], [6.276, 0.832, 9.322], [9.216, 2.061, 7.492], [1.54, 8.745, 8.479], [6.492, 6.127, 3.837], [4.053, 2.183, 0.576], [3.853, 2.924, 3.795], [1.126, 6.28, 6.384], [8.403, 0.345, 1.452], [0.353, 2.43, 2.882], [7.193, 9.592, 4.122], [2.97, 0.747, 8.85], [4.181, 5.462, 6.054], [7.319, 4.762, 8.228], [2.494, 4.748, 9.341], [3.959, 8.953, 6.062], [3.142, 10.353, 2.775]], "O": [[8.902, 4.315, 0.502], [2.375, 5.023, 5.345], [0.0, 7.984, 4.218], [10.85, 4.784, 5.337], [1.528, 0.793, 2.493], [7.752, 2.447, 2.014], [7.237, 5.257, 2.034], [6.109, 2.138, 0.05], [10.511, 8.532, 9.381], [8.142, 0.581, 10.235], [10.776, 2.3, 6.328], [1.463, 4.481, 7.595], [2.936, 9.794, 4.623], [6.519, 6.606, 8.232], [9.926, 6.771, 6.548], [3.714, 5.727, 10.8], [3.816, 3.128, 5.917], [9.613, 2.21, 3.97], [9.701, 0.105, 8.053], [5.688, 2.242, 4.452], [9.073, 9.748, 2.856], [9.196, 5.583, 9.028], [4.908, 1.079, 7.743], [5.121, 7.027, 5.231], [2.238, 1.403, 0.015], [4.656, 4.831, 3.854], [7.058, 7.915, 3.04], [2.989, 9.971, 7.554], [4.493, 0.475, 10.215], [7.113, 9.962, 8.495], [10.209, 6.632, 1.374], [9.763, 9.945, 0.357], [7.53, 4.213, 4.466], [7.519, 6.601, 5.832], [8.914, 6.072, 3.661], [3.959, 5.621, 8.196], [10.703, 4.317, 2.353], [6.022, 9.467, 5.847], [2.789, 3.649, 2.052], [1.858, 2.53, 4.345], [5.12, 8.41, 7.852], [6.552, 4.612, 10.019], [5.237, 9.669, 3.289], [1.388, 10.451, 9.535], [9.902, 2.871, 9.107], [1.274, 9.348, 1.768], [7.375, 0.519, 3.363], [3.878, 9.279, 1.226], [3.481, 3.127, 9.663], [2.9, 7.271, 6.458], [5.764, 7.662, 10.757], [0.936, 6.678, 8.411], [0.785, 4.786, 10.595], [7.702, 1.672, 5.9], [5.103, 3.895, 1.439], [4.967, 6.801, 2.341], [5.873, 4.39, 6.795], [6.858, 9.92, 1.056], [8.466, 9.081, 5.716], [3.135, 7.986, 9.493], [2.152, 1.885, 7.477], [2.094, 6.231, 2.072], [8.555, 8.155, 8.225], [7.103, 2.469, 8.256], [0.616, 8.677, 6.699], [4.088, 1.306, 2.467], [10.238, 1.45, 1.34], [8.696, 4.072, 6.85]], "Ta": [[7.717, 2.303, 4.05], [6.978, 8.208, 7.095], [3.766, 5.431, 1.81], [5.58, 8.656, 1.609], [6.957, 3.777, 0.768], [4.742, 7.126, 9.297], [1.583, 3.098, 6.209], [8.986, 9.875, 9.303], [9.06, 5.312, 5.41]], "Zr": [[10.488, 8.434, 2.366], [0.783, 0.134, 0.621]]}}, "structure_relaxed_by_dft": {"cubic_cell_side_angstrom": 10.848, "positions_angstrom": {"Al": [[10.081, 8.439, 5.721], [0.703, 5.462, 1.363], [9.056, 5.316, 2.015], [9.977, 4.306, 9.968], [9.986, 7.022, 8.47]], "Hf": [[5.721, 2.391, 6.498], [6.253, 0.824, 9.307], [9.186, 2.035, 7.452], [1.566, 8.717, 8.478], [6.481, 6.124, 3.823], [4.03, 2.17, 0.575], [3.848, 2.924, 3.78], [1.126, 6.279, 6.348], [8.39, 0.363, 1.444], [0.369, 2.425, 2.853], [7.18, 9.579, 4.119], [2.96, 0.758, 8.829], [4.176, 5.447, 6.032], [7.302, 4.737, 8.202], [2.478, 4.742, 9.302], [3.958, 8.918, 6.049], [3.133, 10.318, 2.783]], "O": [[8.852, 4.307, 0.478], [2.366, 4.999, 5.318], [0.014, 7.905, 4.253], [10.819, 4.771, 5.313], [1.523, 0.777, 2.481], [7.721, 2.461, 2.003], [7.199, 5.266, 2.016], [6.087, 2.154, 0.03], [10.509, 8.5, 9.375], [8.127, 0.59, 10.204], [10.734, 2.286, 6.289], [1.462, 4.46, 7.57], [2.914, 9.781, 4.634], [6.52, 6.594, 8.202], [9.9, 6.753, 6.554], [3.724, 5.688, 10.771], [3.814, 3.126, 5.895], [9.598, 2.16, 3.936], [9.689, 0.091, 8.026], [5.682, 2.257, 4.43], [9.054, 9.731, 2.871], [9.166, 5.56, 8.998], [4.891, 1.079, 7.735], [5.106, 7.023, 5.202], [2.221, 1.406, 0.026], [4.647, 4.832, 3.849], [7.049, 7.912, 3.021], [3.001, 9.936, 7.552], [4.478, 0.469, 10.203], [7.09, 9.924, 8.474], [10.17, 6.62, 1.353], [9.73, 9.904, 0.372], [7.532, 4.208, 4.435], [7.502, 6.609, 5.805], [8.875, 6.082, 3.63], [3.959, 5.587, 8.163], [10.648, 4.311, 2.341], [6.002, 9.456, 5.843], [2.75, 3.651, 2.052], [1.856, 2.517, 4.32], [5.093, 8.374, 7.843], [6.471, 4.64, 9.979], [5.221, 9.65, 3.294], [1.393, 10.419, 9.523], [9.866, 2.862, 9.064], [1.264, 9.298, 1.8], [7.344, 0.521, 3.333], [3.863, 9.265, 1.218], [3.459, 3.107, 9.618], [2.905, 7.237, 6.436], [5.774, 7.635, 10.742], [0.951, 6.642, 8.394], [0.778, 4.767, 10.571], [7.678, 1.65, 5.884], [5.069, 3.875, 1.458], [4.957, 6.798, 2.342], [5.877, 4.39, 6.751], [6.838, 9.915, 1.036], [8.447, 9.073, 5.72], [3.14, 7.925, 9.496], [2.142, 1.866, 7.434], [2.078, 6.239, 2.063], [8.547, 8.13, 8.234], [7.079, 2.476, 8.232], [0.63, 8.639, 6.702], [4.066, 1.305, 2.465], [10.22, 1.458, 1.311], [8.671, 4.052, 6.81]], "Ta": [[7.703, 2.297, 4.028], [6.959, 8.219, 7.11], [3.75, 5.425, 1.82], [5.573, 8.64, 1.603], [6.916, 3.788, 0.75], [4.751, 7.063, 9.286], [1.571, 3.095, 6.175], [8.98, 9.837, 9.291], [9.029, 5.319, 5.389]], "Zr": [[10.455, 8.389, 2.406], [0.784, 0.108, 0.623]]}}, "run_times": ["melt and quench on the learned potential PET-MAD-S 1.6 (with VASP's single points, to correct its pressure), 6 runs (97 to 104 atoms): 4,900 to 7,391 s each on 4 vCPUs (AMD EPYC).", "r²SCAN+rVV10 relaxation in VASP, 6 runs (97 to 104 atoms): 481 to 2,062 s each on 16 vCPUs (AMD EPYC, Intel Xeon).", "r²SCAN response to a field in VASP, 4 runs (97 to 104 atoms): 928 to 2,344 s each on 16 vCPUs (AMD EPYC, Intel Xeon).", "r²SCAN+rVV10 force constants in VASP, 4 runs (97 to 104 atoms): 435 to 1,098 s each on 16 vCPUs (AMD EPYC, Intel Xeon).", "r²SCAN+rVV10 elastic constants in VASP, 6 runs (97 to 104 atoms): 991 to 1,430 s each on 16 vCPUs (AMD EPYC, Intel Xeon).", "HSE06 levels in VASP, 4 runs (97 to 104 atoms): 206 to 369 s each on 16 vCPUs (AMD EPYC, Intel Xeon).", "r²SCAN optical spectrum in VASP, 4 runs (97 to 104 atoms): 589 to 806 s each on 16 vCPUs (AMD EPYC, Intel Xeon)."]}